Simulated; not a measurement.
{"formula": "CsLiZnCl4", "space_group": "P2_1/m", "property": "orbital make-up of the electronic states", "method": {"name": "r²SCAN+rVV10, with Löwdin's projections of the states", "program": "our DFT code", "known_error": "In our tests on 61 crystals, our DFT code and VASP agreed within 0.05 eV on a centre and 1 point on a share nine times in ten, but another choice of orbitals often changes a share by 10 to 60% of itself, and typically moves a centre by 0.1 eV, or by 0.3 for an early metal's d and 0.7 for a metal's p."}, "notes": ["Our DFT code projects the states on free atoms' orbitals, made orthogonal by Löwdin's method, and our own script averages over energy, so counts and shares are approximate.", "A shell's centre is the mean energy of the middle 80% of its filled states, over all its element's atoms, and its marks are the means around their 10% and 90% points. Its count includes its share of the bonds, so a formally empty shell has one too.", "In our tests against measurement (in arXiv:1505.05245 and arXiv:2007.11150), r²SCAN put the d states of Zn and Cd 1.6 to 3.2 eV too high.", "Energies are from the valence-band top, and states are counted down to −17 eV. A shell may have gaps between its marks, so its centre is a mean and needn't be a level. Weight in a distant band can pull a mark far out, and the centre too.", "The shares of the highest filled and the lowest empty state are means over any states that are degenerate with them. Those within 0.3 eV can differ, since a flatter band nearby can outweigh that state.", "The empty d shell of Cs isn't projected on, so the other atoms' shares take in part of that weight.", "These states are calculated without spin–orbit coupling, which would split Cs 5p.", "The remaining notes are on the crystal's structure and ground state.", "The gap of a halide in r²SCAN+rVV10 is typically 25 to 35% too narrow, by our tests."], "caution": "Some of these results are doubtful; see the notes after them.", "values": {"filled_shells": {"Cs 5p": {"electrons_per_atom": 6.0, "centre_eV": -6.36, "lower_mark_eV": -6.5, "upper_mark_eV": -5.9}, "Zn 3d": {"electrons_per_atom": 10.0, "centre_eV": -5.18, "lower_mark_eV": -5.3, "upper_mark_eV": -3.9}, "Cl 3p": {"electrons_per_atom": 5.7, "centre_eV": -1.56, "lower_mark_eV": -3.5, "upper_mark_eV": -0.7}}, "shares_within_0.3_eV_of_the_valence_band_top_percent": {"Cl 3p": 97, "Zn 3d": 2, "the rest": 1}, "shares_within_0.3_eV_of_the_conduction_band_bottom_percent": {"Cl 3p": 12, "the rest": 88}, "shares_of_the_highest_filled_state_percent": {"Cl 3p": 98, "Zn 3d": 2}, "shares_of_the_lowest_empty_state_percent": {"Cl 3p": 9, "the rest": 91}}, "structure": {"cell": {"a": 5.893, "b": 7.028, "c": 9.221, "beta": 105.73}, "sites": [["Cs", "2e", 0.2418, 0.25, 0.3947], ["Li", "2e", 0.6241, 0.25, 1.0053], ["Zn", "2e", 0.1247, 0.25, 0.8033], ["Cl", "2e", 0.0254, 0.25, 0.0194], ["Cl", "2e", 0.8254, 0.25, 0.5944], ["Cl", "4f", 0.3807, 0.0041, 0.8014]], "relaxed_in": "r²SCAN+rVV10", "starting_structure": "a calculated one from the Alexandria database"}, "ground_state": {"method": "r²SCAN+rVV10", "program": "our DFT code", "energy_above_hull_meV_per_atom": 29, "magnetic_order": "none"}, "notes_on_the_results": {"notes": ["The highest energy at which Cs 5p holds most of the states is −6.22 eV, and the next band begins 0.90 eV above that.", "The rest of the states lies in shells that aren't named, such as most elements' outer s, or in no orbital, as between the atoms. At the conduction-band bottom it is so large that the named shells are a poor description. Most metals' empty p shells aren't projected on, so their neighbours' counts and shares take in part of that weight."]}, "run_times": {"this_property": ["Our DFT code, r²SCAN+rVV10 single point with density of states (14 atoms, 60 k-points, 560-point k-mesh for the density of states): 48 s on 16 vCPUs (Intel Xeon)."]}}